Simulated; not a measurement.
{"formula": "Eu2Tl3In", "space_group": "P3m1", "property": "electric field gradients and quadrupole couplings", "method": {"name": "r²SCAN", "program": "dft", "known_error": "In our tests on 74 crystals, none a known magnet or with a U, 83 quadrupole couplings lay typically 10% from the measured ones, but small ones can be far off, and in four salts with nearly degenerate d orbitals Fe's Mössbauer splittings were mostly 1.6 to 3 times too large."}, "notes": ["The gradients are for atoms at rest. Vzz is the tensor's principal value of largest size. A coupling is the size of eQVzz/h, for the isotope's tabulated quadrupole moment Q (Stone, IAEA, INDC(NDS)-0833, 2021). A site's number counts its element's sites in the structure's order.", "Spin–orbit coupling is left out, which can move the gradients at and beside Eu, Tl and In. In our tests it moved some heavy elements' by next to nothing, and Bi's in Bi₂Se₃ by over half.", "We haven't compared a gradient at Eu with measurement, so the known error doesn't cover it.", "We haven't compared a gradient at Tl1, Tl2 and Tl3 with measurement, so the known error doesn't cover it.", "The remaining notes are on the crystal's structure and ground state.", "r²SCAN puts Eu's filled 4f levels too high, which narrows the gap of a compound of divalent Eu or closes it, and its volume can be 5% too small.", "r²SCAN can choose the wrong magnetic order in a metal."], "values": {"sites": {"Eu1": {"Vzz_1e21_V_per_m2": -0.44, "asymmetry": 0.46, "isotope": "151Eu", "quadrupole_coupling_size_MHz": 9.67, "highest_NQR_line_MHz": 2.79}, "Eu2": {"Vzz_1e21_V_per_m2": 0.17, "asymmetry": 0.66, "isotope": "151Eu", "quadrupole_coupling_size_MHz": 3.71, "highest_NQR_line_MHz": 1.04}, "Tl1": {"Vzz_1e21_V_per_m2": 8.6, "asymmetry": 0.08}, "Tl2": {"Vzz_1e21_V_per_m2": 11.5, "asymmetry": 0.04}, "Tl3": {"Vzz_1e21_V_per_m2": 5.93, "asymmetry": 0.13}, "In": {"Vzz_1e21_V_per_m2": 3.79, "asymmetry": 0.08, "Vzz_axis": "along c (towards a neighbouring Tl)", "isotope": "115In", "quadrupole_coupling_size_MHz": 70.7, "highest_NQR_line_MHz": 11.8}}}, "structure": {"cell": {"a": 5.053, "c": 8.018}, "sites": [["Eu", "1a", 0, 0, 0], ["Eu", "1a", 0, 0, 0.4994], ["Tl", "1b", "1/3", "2/3", 0.2021], ["Tl", "1b", "1/3", "2/3", 0.7951], ["Tl", "1c", "2/3", "1/3", 0.305], ["In", "1c", "2/3", "1/3", 0.7072]], "relaxed_in": "r²SCAN", "starting_structure": "a calculated one from the Open Quantum Materials Database"}, "ground_state": {"method": "r²SCAN", "program": "dft", "energy_above_hull_meV_per_atom": 4, "magnetic_order": "antiferromagnetic"}, "notes_on_the_results": {"notes": ["Among the atoms of In, Vzz lies along 2 different directions.", "By Löwdin's projections, In's p orbital along the axis of Vzz holds 0.64 electrons, and the two across it 0.70 each on average. These counts move charge from anions to cations, so they compare only between sites with like neighbours, and to about 0.03 electron. In our tests an imbalance of under 0.2 electron followed the gradient poorly.", "At Eu1, Eu2, Tl1, Tl2 and Tl3, a coarser mesh of k-points may change the gradient by up to a quarter, or by 0.04 × 10²¹ V/m² where it is small.", "The gradients are those of the magnetic state, whose order, uneven filling of the orbitals or slight distortion can give a site a gradient or an asymmetry that the structure's symmetry forbids. Where it makes a site's atoms differ, the largest is given. Vzz runs from −0.44 to −0.36 at Eu1, from +0.14 to +0.17 at Eu2 and from +5.68 to +5.93 at Tl3. An NQR line leaves out the hyperfine field of that order, which would split it.", "The remaining notes are on the crystal's structure and ground state.", "Spin–orbit coupling takes the ground state's density of states at the Fermi level from 0.21 to 0.25 per eV per atom."]}, "run_times": {"this_property": ["r²SCAN single point with electric field gradients, 2 runs (24 atoms, spin-polarised): 74 s (120 k-points) and 6.5 min (256 k-points) on 16 vCPUs.", "r²SCAN single point (24 atoms, 216 k-points, spin-polarised): 4.5 min on 16 vCPUs (AMD EPYC).", "Together these used 3.3 vCPU-hours."]}}